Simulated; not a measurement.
{"formula": "W3Al", "space_group": "Pm-3n", "property": "surface energy and work function", "of": {"face": "(1 0 0)", "termination": "half a plane of W, with W2Al at 1.24 Å beneath it as cut"}, "method": {"name": "r²SCAN on a slab", "program": "dft", "known_error": "In our r²SCAN tests, work functions were 0.2 eV too low on average and up to 0.7 (37 faces of 16 crystals), and five elements' mean surface energies within 21% of measurement; compounds' are untested."}, "notes": ["The surface stress is rough: in our test on one face of a metal, it went from 0.8 to 1.9 N/m with the mesh and the thickness.", "The cut leaves half of one plane on each side, and a face that ends in a whole plane can have very different values.", "The cut breaks 36.4 W–W (2.49 to 3.04 Å) and 24.3 W–Al (2.78 Å) bonds per nm², for the two new faces together.", "The slab is bare and stoichiometric. A learned potential (PET-OMat) chose its cut and starting positions, from which r²SCAN relaxed it. A reconstruction may have been missed, and no other thickness was tried.", "The values leave out spin–orbit coupling."], "structure": {"cell": {"a": 4.972}, "sites": [["W", "6c", 0.25, 0, 0.5], ["Al", "2a", 0, 0, 0]], "relaxed_in": "r²SCAN", "starting_structure": "a calculated one from the Alexandria database", "slab": {"atoms": 48, "thickness_A": 14.9, "surface_cell": {"a": 7.03, "b": 7.03, "gamma": 90.0}}}, "values": {"surface_energy_J_per_m2": 3.22, "work_function_eV": 4.51, "tensile_surface_stress_averaged_over_directions_N_per_m": 2.6, "outer_atoms_move_out_from_slab_middle_A": {"W": -0.17}}, "ground_state": {"method": "r²SCAN", "program": "dft", "energy_above_hull_meV_per_atom": 0, "magnetic_order": "none"}, "notes_on_the_results": {"notes": ["Another cut of this face gives 3.27 J/m², as the mean of its two sides."]}, "run_times": {"this_property": ["The learned potential PET-OMat, first guess at the structure, which DFT may not use (8 atoms): 9 s on 4 vCPUs (AMD EPYC).", "The learned potential PET-OMat, screening and relaxations of candidate slabs, 3 runs (at most 112 atoms): from 46 s (1 face) to 2.9 min (8 faces) on 16 vCPUs (AMD EPYC), summing to 4.7 min.", "r²SCAN relaxation in a fixed cell, 5 runs (cell with vacuum): from 44 s (48 atoms, 36 k-points, 7 steps) to 1.9 min (48 atoms, 30 k-points, 6 steps) on 16 vCPUs, summing to 6.7 min.", "r²SCAN single point, 6 runs: from 16 s (16 atoms, 896 k-points) to 1.7 min (48 atoms, 56 k-points, cell with vacuum) on 16 vCPUs, summing to 5.0 min.", "r²SCAN single point, 3 runs (8 atoms): from 24 s (1,694 k-points) to 63 s (1,792 k-points) on 4 vCPUs (Intel Xeon), summing to 2.4 min.", "Together these used 4.6 vCPU-hours.", "These runs were for 5 cuts of its faces together."]}}